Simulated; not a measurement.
{"formula": "Ti2Co3Ga2", "space_group": "R-3m", "property": "magnetocrystalline anisotropy and orbital moments", "method": {"name": "r²SCAN with spin–orbit coupling, in the projected form, by second variation, summed by tetrahedra", "program": "dft", "known_error": "On 20 ferromagnetic metals in our tests, given their measured structures and orders, it had the measured easy direction for 16 and the anisotropy constant within a factor of two for 10, but another order can reverse its sign. r²SCAN has no unique form for spins that can tilt. On 60 random magnets with small cells, in the DFT code but with smearing, older PAW data and coarser k-meshes, the spin–orbit part in its multicollinear form, which we trust less, differed from the projected form's by a median of 21%, and had the other sign for 6. In the projected form, second variation came within 10% of self-consistent runs for 56 of the 58 of those that had both."}, "notes": ["The anisotropy is for 0 K, and includes the dipolar energy. We haven't tested the orbital moments against measurements.", "The remaining notes are on the crystal's structure and ground state.", "r²SCAN puts the magnetic metals Cr, Fe and Co too low in energy beside many of their compounds, so one that has been made can seem unstable, most of all where that element is among its competing phases.", "r²SCAN can give a metal moments that are too large, or that the real one lacks, and can choose the wrong order."], "values": {"anisotropy_constant_MJ_per_m3": 0.026, "anisotropy_energy_meV_per_magnetic_atom": 0.015, "easy_axis": "c", "direction_is_clear_of_the_k_point_error": true, "orbital_moments_μB": {"spins along c": {"Ti": -0.007, "Co1": 0.037, "Co2": 0.01}, "spins along a": {"Ti": -0.007, "Co1": 0.032, "Co2": 0.013}}}, "structure": {"cell": {"a": 4.135, "c": 19.005}, "sites": [["Ti", "6c", 0, 0, 0.3843], ["Co", "3a", 0, 0, 0], ["Co", "6c", 0, 0, 0.2568], ["Ga", "6c", 0, 0, 0.1295]], "relaxed_in": "r²SCAN", "starting_structure": "a calculated one from the Alexandria database"}, "ground_state": {"method": "r²SCAN", "program": "dft", "energy_above_hull_meV_per_atom": 161, "magnetic_order": "antiferromagnetic"}, "notes_on_the_results": {"notes": ["In the calculated order, spins are parallel out to 4.14 Å, and opposed in all of the Co1–Co1 pairs at 6.77 Å and in none at 7.16 Å. That leaves out the Co atoms with smaller moments. An element's sites are numbered as they come in the structure. The real crystal's pattern can be another.", "Spin–orbit coupling is added to the collinear state by second variation. In r²SCAN the spin moments within atomic spheres are Ti ±0.23, Co1 ±1.03, Co2 ±0.37 μB. The magnetic atoms are taken to be those of Co1.", "The easy axis is c. Spins at right angles to it, along a, cost 0.0151 meV per magnetic atom more, so K = 0.0257 MJ/m³, to within about 0.0031 from the k-points and how they are summed.", "In meV per magnetic atom, the energy along a less that along c is made of +0.0119 from spin–orbit coupling in second variation with smearing, +0.0037 from removing the smearing and −0.0005 from the dipolar fields between the atoms (without a sample's shape). Half the change in each element's spin–orbit energy is Ti +0.0015, Co +0.0204, Ga −0.0106. That splits what two elements cause together equally between them, and would add up to the first part if second order were exact.", "Orbital moments are means over a site's atoms, projected on orthogonalised (Löwdin) atomic orbitals, in second variation, and positive where parallel to the atom's spin.", "The dipolar part is summed over the spin density of the run without spin–orbit coupling. It leaves out each atom's field on itself, taking an atom to be all the points that lie nearest to it. With touching spheres as the atoms, it would be −0.0001 meV per magnetic atom, in place of −0.0005.", "In its projected form, r²SCAN sees the spin density only along the direction that is being tested, so a tilt of the spins away from that direction has no exchange field.", "The finest k-mesh has 2,048 points. The directions' energies are summed on it by tetrahedra, which have no smearing but converge more slowly with the k-mesh. The density, the spin and orbital moments and the elements' shares have a Gaussian smearing of 0.1 eV. The PAW data and the cutoff, of 561 eV, are the defaults of the DFT code."]}, "run_times": {"this_property": ["r²SCAN single point (14 atoms, 256 k-points, spin-polarised): 40 s on 4 vCPUs (Intel Xeon).", "NumPy and SciPy, dipolar sum over the spin density: 10 s on 4 vCPUs (Intel Xeon).", "r²SCAN single point with force-theorem magnetic anisotropy, continued from the converged state, 2 runs (14 atoms, 256 k-points, spin-polarised): 3.0 min and 11 min (2,048-point k-mesh for the non-self-consistent bands) on 4 vCPUs (Intel Xeon).", "Together these used 58 vCPU-minutes."]}}